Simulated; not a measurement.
{"formula": "C16H15AgN4O3S", "space_group": "P-1", "property": "effective masses", "method": {"name": "r²SCAN+rVV10 without spin–orbit coupling or phonons, as the bare bands' conductivity masses, averaged over each edge's carriers at 300 K", "program": "The DFT code and BoltzTraP2 26.3.1", "known_error": "We have no test on bands as narrow as its holes', whose masses depend strongly on the functional, and whose real carriers often hop as small polarons, while in our tests the electrons' masses of 12 semiconductors were 8% off HSE06's."}, "notes": ["A carrier's mass is the harmonic mean over directions.", "The distance to the next band is the least at one k-point, among the states within 0.1 eV of the edge.", "A density-of-states mass gives the effective density of states at 300 K, and can lie under the conductivity mass where a band isn't parabolic.", "Coordinates of k are in the reciprocal axes of the conventional cell.", "The remaining notes are on the crystal's structure and ground state.", "r²SCAN+rVV10 puts Cu's and Ag's filled d levels too high, so such a compound's gap is typically 0.6 to 1.1 eV too narrow, and can close."], "values": {"electron_mass_mₑ": 2.6, "electron_masses_by_direction_mₑ": {"at 6° from [110]": 1.1, "at 25° from a": 3.8, "normal to the ab plane": 25}, "electron_density_of_states_mass_mₑ": 2.8, "effective_density_of_conduction_states_at_300_K_per_cm3": 1.2e+20, "conduction_bottom_at": "zone-boundary point k = (0, 0.5, 0)", "distance_to_the_next_conduction_band_eV": 0.24, "hole_mass_mₑ": 9.3, "hole_masses_by_direction_mₑ": {"at 2° from [1−10]": 4.6, "at 24° from [11−1]": 17, "at 13° from [101]": 24}, "hole_density_of_states_mass_mₑ": 6.7, "effective_density_of_valence_states_at_300_K_per_cm3": 4.4e+20, "valence_top_at": "zone-boundary point k = (−0.5, 0.5, 0.5)", "distance_to_the_next_valence_band_eV": 0.03}, "structure": {"cell": {"a": 6.834, "b": 9.959, "c": 12.676, "alpha": 89.19, "beta": 100.85, "gamma": 96.14}, "sites": [["Ag", "2i", 0.0749, 0.0782, 0.1959], ["C", "2i", 0.0732, 0.3935, 0.3121], ["C", "2i", 0.0794, 0.5259, 0.3426], ["C", "2i", 0.0906, 0.4015, 0.6835], ["C", "2i", 0.1105, 0.6683, 0.7441], ["C", "2i", 0.1245, 0.6501, 0.0893], ["C", "2i", 0.2343, 0.9072, 0.4362], ["C", "2i", 0.2769, 0.8175, 0.5185], ["C", "2i", 0.2703, 0.4596, 0.7402], ["C", "2i", 0.2827, 0.5962, 0.7709], ["C", "2i", 0.3637, 0.9223, 0.3619], ["C", "2i", 0.3783, 0.1109, 0.7164], ["C", "2i", 0.4447, 0.7424, 0.5285], ["C", "2i", 0.4337, 0.6915, 0.8232], ["C", "2i", 0.4275, 0.2445, 0.5436], ["C", "2i", 0.4496, 0.9391, 0.8603], ["C", "2i", 0.4676, 0.1533, 0.6292], ["O", "2i", 0.07, 0.1562, 0.8605], ["O", "2i", 0.1398, 0.2355, 0.0466], ["O", "2i", 0.1782, 0.8968, 0.0254], ["N", "2i", 0.1546, 0.7976, 0.7774], ["N", "2i", 0.3495, 0.8075, 0.8247], ["N", "2i", 0.3525, 0.0042, 0.2761], ["N", "2i", 0.4908, 0.0191, 0.7691], ["H", "2i", 0.0092, 0.573, 0.1059], ["H", "2i", 0.0736, 0.2965, 0.6592], ["H", "2i", 0.1069, 0.9655, 0.428], ["H", "2i", 0.181, 0.8035, 0.5776], ["H", "2i", 0.1937, 0.6181, 0.0244], ["H", "2i", 0.2021, 0.3367, 0.3304], ["H", "2i", 0.2173, 0.5775, 0.3871], ["H", "2i", 0.237, 0.6725, 0.1617], ["H", "2i", 0.2501, 0.1383, 0.7465], ["H", "2i", 0.3005, 0.303, 0.5352], ["H", "2i", 0.351, 0.9904, 0.9004], ["H", "2i", 0.3984, 0.4023, 0.7607], ["H", "2i", 0.4091, 0.0744, 0.0866], ["H", "2i", 0.4107, 0.3128, 0.1407], ["H", "2i", 0.4694, 0.6723, 0.5947], ["S", "2i", 0.0149, 0.8007, 0.0488]], "relaxed_in": "r²SCAN+rVV10", "starting_structure": "a measured one from the Crystallography Open Database"}, "ground_state": {"method": "r²SCAN+rVV10", "program": "dft", "energy_above_hull_meV_per_atom": 260, "magnetic_order": "none"}, "run_times": {"this_property": ["r²SCAN+rVV10 single point with band energies, 5 runs (80 atoms, 16 k-points): from 27 s (bands at 37 k-points) to 2.1 min (bands at 289 k-points) on 16 vCPUs (AMD EPYC), summing to 6.9 min.", "BoltzTraP2, band interpolation and Boltzmann transport (80 atoms, 7 bands, 551 irreducible k-points): 6 s on 4 vCPUs (AMD EPYC).", "Together these used 1.8 vCPU-hours."]}}